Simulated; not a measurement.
{"formula": "BaPdAg2In4", "space_group": "R-3m", "property": "orbital make-up of the electronic states", "method": {"name": "r²SCAN, with Löwdin's projections of the states", "program": "our DFT code", "known_error": "In our tests on 61 crystals, our DFT code and VASP agreed within 0.05 eV on a centre and 1 point on a share nine times in ten, but another choice of orbitals often changes a share by 10 to 60% of itself, and typically moves a centre by 0.1 eV, or by 0.3 for an early metal's d and 0.7 for a metal's p."}, "notes": ["Our DFT code projects the states on free atoms' orbitals, made orthogonal by Löwdin's method, and our own script averages over energy, so counts and shares are approximate.", "A shell's centre is the mean energy of the middle 80% of its filled states, over all its element's atoms, and its marks are the means around their 10% and 90% points. Its count includes its share of the bonds, so a formally empty shell has one too.", "Energies are from the Fermi level, and states are counted down to −12 eV, or −17 for Ba 5p, In 5s and In 5p. A shell may have gaps between its marks, so its centre is a mean and needn't be a level. Weight in a distant band can pull a mark far out, and the centre too.", "Densities of states are of both spins, and are converged to about 5%, except beside narrow peaks and in dips. Those at the Fermi level are averaged over about 0.1 eV, so beside a steep edge they take in its tail.", "The rest of the states lies in shells that aren't named, such as most elements' outer s, or in no orbital, as between the atoms. Most metals' empty p shells aren't projected on, so their neighbours' counts and shares take in part of that weight.", "The empty d shell of Ba is projected on for the shares, and not for the counts.", "The d shell of Ba is wide enough to take in part of the neighbours' states, so its weight at the Fermi level can be too high.", "These states are calculated without spin–orbit coupling, which would split Ba 5p and In 5p."], "structure": {"cell": {"a": 4.68, "c": 31.211}, "sites": [["Ba", "3a", 0, 0, 0], ["Pd", "3b", 0, 0, 0.5], ["Ag", "6c", 0, 0, 0.2326], ["In", "6c", 0, 0, 0.1348], ["In", "6c", 0, 0, 0.4078]], "relaxed_in": "r²SCAN", "starting_structure": "a calculated one from the Alexandria database"}, "values": {"filled_shells": {"Ba 5p": {"electrons_per_atom": 5.9, "centre_eV": -14.08, "lower_mark_eV": -14.3, "upper_mark_eV": -14.0}, "Pd 4d": {"electrons_per_atom": 9.4, "centre_eV": -3.2, "lower_mark_eV": -4.7, "upper_mark_eV": -1.9}, "Ag 4d": {"electrons_per_atom": 9.8, "centre_eV": -5.32, "lower_mark_eV": -6.2, "upper_mark_eV": -4.4}, "In 5s": {"electrons_per_atom": 1.3, "centre_eV": -5.52, "lower_mark_eV": -8.3, "upper_mark_eV": -1.5}, "In 5p": {"electrons_per_atom": 2.3, "centre_eV": -2.9, "lower_mark_eV": -7.1, "upper_mark_eV": -0.5}}, "states_at_the_fermi_level_per_eV_per_atom": 0.4, "mean_states_per_eV_per_atom_in_ranges_from_the_fermi_level": {"−1.5 to 0 eV": 0.4, "−0.3 to 0 eV": 0.37, "0 to 0.3 eV": 0.41, "0 to 1.5 eV": 0.35}, "shares_at_the_fermi_level_percent": {"In 5p": 58, "Ba 5d": 18, "Pd 4d": 7, "In 5s": 6, "Ag 4d": 4, "the rest": 8}, "states_at_the_fermi_level_per_eV_per_atom_of_its_element": {"Ba 5d": 0.56, "Pd 4d": 0.21, "Ag 4d": 0.06, "In 5s": 0.051, "In 5p": 0.46}}, "ground_state": {"method": "r²SCAN", "program": "our DFT code", "energy_above_hull_meV_per_atom": 86, "magnetic_order": "none"}, "notes_on_the_results": {"notes": ["Within 1.5 eV of the Fermi level the density of states, per eV and atom and averaged over about 0.1 eV, is highest (0.49) at +1.45 eV. Within 1.5 eV of the Fermi level it is lowest (0.27) at +1.15 eV."]}, "run_times": {"this_property": ["Our DFT code, r²SCAN single point with density of states, 2 runs (8 atoms, 9×9×9 k-mesh, 16×16×16 k-mesh for the density of states): 34 s each on 16 vCPUs (AMD EPYC).", "Of these, the runs added for the analysis of the shells (methods run: r²SCAN) used 9.1 vCPU-minutes.", "Of these, the runs added for the analysis of the Fermi level (methods run: r²SCAN) used 9.1 vCPU-minutes.", "A calculation may also rest on runs that weren't added for it."]}}